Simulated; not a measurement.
{"series": "Hf0.5Zr0.5O2 with 2 X on cation sites and 2 anion vacancies, in a cell of 32 formula units, as a (111) film at 0% strain", "what_changes": "the element X", "about": "These values are gathered from the members' own records, and the series may have further members that aren't given here. A pair of members is compared in the methods that have both. The methods disagree on it if two put it in opposite orders, each by more than any stated margin, and it's otherwise too close to tell if one is within that margin. Signs are counted likewise. A percentage is null where the mean size is within the margin. Agreement between methods doesn't show that they're right.", "quantities": [{"quantity": "the monoclinic (P2₁/c) phase's energy over that of the polar phase in the film's named orientation, in meV per formula unit", "methods_and_checks": ["DFT, from structures that the learned potential PET-MAD proposed. Each semilocal functional has its own relaxations, and any other method is a single point on those of r²SCAN+rVV10. A film is a bulk cell, strained from its own composition's stress-free polar phase. This phase takes its lowest orientation on that plane in r²SCAN+rVV10, while the polar one that it's set against isn't turned. The other methods mostly keep that orientation, which needn't be their lowest. The nearest checks against measurements follow, for r²SCAN+rVV10. The tetragonal phase's energy over the monoclinic's at 0 K, against the heats of that change in hot HfO2 and ZrO2: 28% too high on 2 values (mark 30%); the change is 98% off. This missed our marks. Whether the dopants with which one lab found a high remanent polarisation (Y, La, Sr, Ba, Nd, Sm and Er) favour polar over monoclinic HfO2, at 6.25%, more than those with a low one (Al, Ga, In, Mg, Co and Ni): 42 of 42 pairs go the right way. This met our marks. The order within either group wasn't tested. Which way HfO2's phases move with more Y, Sr, Ba, Mg or Ce, against experiment: 5 of 6 go the right way. This met our marks. The wrong one is Mg's."], "members": [{"member": "Sr", "note": "Its own record lists a doubt. The cell that is listed as the monoclinic phase is strongly distorted, and lies 26% of the way to the polar phase.", "r²SCAN": 43.9, "PBEsol": 50.5, "LDA": 60.9, "HSE06": 29.4}, {"member": "Mg", "note": "Its own record lists a doubt. The cell that is listed as the monoclinic phase is strongly distorted, and lies 43% of the way to the tetragonal phase. In LDA, the monoclinic phase relaxed to a structure nearer to the tetragonal phase.", "r²SCAN": 22.4, "PBEsol": 28.9, "HSE06": 15.0}, {"member": "Ca", "note": "Its own record lists a doubt. The cell that is listed as the monoclinic phase is strongly distorted, and lies 33% of the way to the polar phase. In LDA, the monoclinic phase relaxed to a structure nearer to the tetragonal phase.", "r²SCAN": 37.8, "PBEsol": 45.3, "HSE06": 25.9}, {"member": "Ba", "note": "Its own record lists a doubt. The cell that is listed as the monoclinic phase is strongly distorted, and lies 27% of the way to the polar phase.", "r²SCAN": 50.7, "PBEsol": 47.3, "LDA": 51.4, "HSE06": 34.8}]}, {"quantity": "the tetragonal (P4₂/nmc) phase's energy over that of the polar phase in the film's named orientation, in meV per formula unit", "methods_and_checks": ["DFT, from structures that the learned potential PET-MAD proposed. Each semilocal functional has its own relaxations, and any other method is a single point on those of r²SCAN+rVV10. A film is a bulk cell, strained from its own composition's stress-free polar phase. This phase takes its lowest orientation on that plane in r²SCAN+rVV10, while the polar one that it's set against isn't turned. The other methods mostly keep that orientation, which needn't be their lowest. The nearest checks against measurements follow, for r²SCAN+rVV10. The tetragonal phase's energy over the monoclinic's at 0 K, against the heats of that change in hot HfO2 and ZrO2: 28% too high on 2 values (mark 30%); the change is 98% off. This missed our marks. Whether the dopants with which one lab found a high remanent polarisation (Y, La, Sr, Ba, Nd, Sm and Er) favour polar over monoclinic HfO2, at 6.25%, more than those with a low one (Al, Ga, In, Mg, Co and Ni): 42 of 42 pairs go the right way. This met our marks. The order within either group wasn't tested. Which way HfO2's phases move with more Y, Sr, Ba, Mg or Ce, against experiment: 5 of 6 go the right way. This met our marks. The wrong one is Mg's."], "members": [{"member": "Sr", "note": "Its own record lists a doubt. The cell that is listed as tetragonal is so only on average. It has distorted with the cell's own period, and only 44% of the Hf and Zr that could have eight bonds keep them. An undistorted tetragonal phase would lie higher.", "r²SCAN": -13.9, "PBEsol": -17.9, "LDA": -26.9, "HSE06": -19.0}, {"member": "Mg", "note": "Its own record lists a doubt. The cell that is listed as tetragonal is so only on average. It has distorted with the cell's own period, and only 62% of the Hf and Zr that could have eight bonds keep them. An undistorted tetragonal phase would lie higher.", "r²SCAN": 8.4, "PBEsol": 2.1, "LDA": -10.2, "HSE06": 5.8}, {"member": "Ca", "note": "Its own record lists a doubt. The cell that is listed as tetragonal is so only on average. It has distorted with the cell's own period, and only 53% of the Hf and Zr that could have eight bonds keep them. An undistorted tetragonal phase would lie higher.", "r²SCAN": -11.8, "PBEsol": -14.3, "LDA": -24.7, "HSE06": -13.9}, {"member": "Ba", "note": "Its own record lists a doubt. The cell that is listed as tetragonal is so only on average. It has distorted with the cell's own period, and only 36% of the Hf and Zr that could have eight bonds keep them. An undistorted tetragonal phase would lie higher.", "PBEsol": -3.0, "LDA": -9.0, "HSE06": -4.4}]}, {"quantity": "the best-oriented polar phase's energy over that of the polar phase in the film's named orientation, in meV per formula unit", "methods_and_checks": ["DFT, from structures that the learned potential PET-MAD proposed. Each semilocal functional has its own relaxations, and any other method is a single point on those of r²SCAN+rVV10. A film is a bulk cell, strained from its own composition's stress-free polar phase. This phase takes its lowest orientation on that plane in r²SCAN+rVV10, while the polar one that it's set against isn't turned. The other methods mostly keep that orientation, which needn't be their lowest. The nearest checks against measurements follow, for r²SCAN+rVV10. The tetragonal phase's energy over the monoclinic's at 0 K, against the heats of that change in hot HfO2 and ZrO2: 28% too high on 2 values (mark 30%); the change is 98% off. This missed our marks. Whether the dopants with which one lab found a high remanent polarisation (Y, La, Sr, Ba, Nd, Sm and Er) favour polar over monoclinic HfO2, at 6.25%, more than those with a low one (Al, Ga, In, Mg, Co and Ni): 42 of 42 pairs go the right way. This met our marks. The order within either group wasn't tested. Which way HfO2's phases move with more Y, Sr, Ba, Mg or Ce, against experiment: 5 of 6 go the right way. This met our marks. The wrong one is Mg's."], "members": [{"member": "Sr", "r²SCAN+rVV10": 0.0, "r²SCAN": 0.0, "PBEsol": 0.0, "LDA": 0.0, "HSE06": -0.2}, {"member": "Mg", "r²SCAN+rVV10": 0.0, "r²SCAN": 0.0, "PBEsol": 0.0, "LDA": 0.0, "HSE06": 0.0}, {"member": "Ca", "r²SCAN+rVV10": 0.0, "r²SCAN": 0.0, "PBEsol": 0.0, "LDA": 0.0, "HSE06": 0.0}, {"member": "Ba", "r²SCAN+rVV10": 0.0, "r²SCAN": 0.0, "PBEsol": 0.0, "LDA": 0.0, "HSE06": 0.0}], "agreement": {"margin": 2.0, "all methods": {"on_each_member's_sign": {"agree": 0, "disagree": 0, "too_close_to_tell": 4}, "on_each_pair's_order": {"agree": 0, "disagree": 0, "too_close_to_tell": 6}}, "r²SCAN against r²SCAN+rVV10": {"on_each_member's_sign": {"agree": 0, "disagree": 0, "too_close_to_tell": 4}, "on_each_pair's_order": {"agree": 0, "disagree": 0, "too_close_to_tell": 6}, "mean_difference": 0.0, "mean_absolute_difference_as_percent_of_the_mean_size": null, "mean_absolute_difference_in_changes_between_members_as_percent_of_their_mean_size": null}, "PBEsol against r²SCAN+rVV10": {"on_each_member's_sign": {"agree": 0, "disagree": 0, "too_close_to_tell": 4}, "on_each_pair's_order": {"agree": 0, "disagree": 0, "too_close_to_tell": 6}, "mean_difference": 0.0, "mean_absolute_difference_as_percent_of_the_mean_size": null, "mean_absolute_difference_in_changes_between_members_as_percent_of_their_mean_size": null}, "LDA against r²SCAN+rVV10": {"on_each_member's_sign": {"agree": 0, "disagree": 0, "too_close_to_tell": 4}, "on_each_pair's_order": {"agree": 0, "disagree": 0, "too_close_to_tell": 6}, "mean_difference": 0.0, "mean_absolute_difference_as_percent_of_the_mean_size": null, "mean_absolute_difference_in_changes_between_members_as_percent_of_their_mean_size": null}, "HSE06 against r²SCAN+rVV10": {"on_each_member's_sign": {"agree": 0, "disagree": 0, "too_close_to_tell": 4}, "on_each_pair's_order": {"agree": 0, "disagree": 0, "too_close_to_tell": 6}, "mean_difference": -0.05, "mean_absolute_difference_as_percent_of_the_mean_size": null, "mean_absolute_difference_in_changes_between_members_as_percent_of_their_mean_size": null}}}, {"quantity": "the polar phase's gap, in eV", "methods_and_checks": ["DFT, from structures that the learned potential PET-MAD proposed. Each semilocal functional has its own relaxations, and any other method is a single point on those of r²SCAN+rVV10. A film is a bulk cell, strained from its own composition's stress-free polar phase. The gap counts a defect's level. The nearest checks against measurements follow. The HSE06 gap, against a film of Hf0.5Zr0.5O2: 6% too high on 1 value (mark 10%). This met our marks."], "members": [{"member": "Sr", "r²SCAN+rVV10": 4.02, "r²SCAN": 4.06, "PBEsol": 3.55, "LDA": 3.52, "HSE06": 5.12}, {"member": "Mg", "r²SCAN+rVV10": 4.25, "r²SCAN": 4.29, "PBEsol": 3.78, "LDA": 3.79, "HSE06": 5.38}, {"member": "Ca", "r²SCAN+rVV10": 3.95, "r²SCAN": 4.02, "PBEsol": 3.55, "LDA": 3.52, "HSE06": 5.09}, {"member": "Ba", "r²SCAN+rVV10": 4.25, "r²SCAN": 4.27, "PBEsol": 3.72, "LDA": 3.71, "HSE06": 5.32}], "agreement": {"margin": 0.03, "all methods": {"on_each_member's_sign": {"agree": 4, "disagree": 0}, "on_each_pair's_order": {"agree": 4, "disagree": 0, "too_close_to_tell": 2}}, "r²SCAN against r²SCAN+rVV10": {"on_each_member's_sign": {"agree": 4, "disagree": 0}, "on_each_pair's_order": {"agree": 5, "disagree": 0, "too_close_to_tell": 1}, "mean_difference": 0.0425, "mean_absolute_difference_as_percent_of_the_mean_size": 1.0, "mean_absolute_difference_in_changes_between_members_as_percent_of_their_mean_size": 13.3}, "PBEsol against r²SCAN+rVV10": {"on_each_member's_sign": {"agree": 4, "disagree": 0}, "on_each_pair's_order": {"agree": 4, "disagree": 0, "too_close_to_tell": 2}, "mean_difference": -0.468, "mean_absolute_difference_as_percent_of_the_mean_size": 11.4, "mean_absolute_difference_in_changes_between_members_as_percent_of_their_mean_size": 34.5}, "LDA against r²SCAN+rVV10": {"on_each_member's_sign": {"agree": 4, "disagree": 0}, "on_each_pair's_order": {"agree": 4, "disagree": 0, "too_close_to_tell": 2}, "mean_difference": -0.482, "mean_absolute_difference_as_percent_of_the_mean_size": 11.7, "mean_absolute_difference_in_changes_between_members_as_percent_of_their_mean_size": 32.7}, "HSE06 against r²SCAN+rVV10": {"on_each_member's_sign": {"agree": 4, "disagree": 0}, "on_each_pair's_order": {"agree": 4, "disagree": 0, "too_close_to_tell": 2}, "mean_difference": 1.11, "mean_absolute_difference_as_percent_of_the_mean_size": 27.0, "mean_absolute_difference_in_changes_between_members_as_percent_of_their_mean_size": 21.2}}}, {"quantity": "the barrier to uniform reversal by the tetragonal structure, in meV per formula unit", "methods_and_checks": ["DFT, from structures that the learned potential PET-MAD proposed. Each semilocal functional has its own relaxations, and any other method is a single point on those of r²SCAN+rVV10. A film is a bulk cell, strained from its own composition's stress-free polar phase. A barrier is its top over the starting state, so it leaves out the larger climb from any lower structure on the way. Barriers have no measured values. The nearest checks against measurements follow, for r²SCAN+rVV10. The steepest slope of a uniform reversal's energy against its polarisation, on the route where it's least, against the coercive fields along c of (111) HfO2 films with Ce, Y or Zr: 7.7 times as large on 5 values (mark 50%). This missed our marks. Films switch by nuclei and moving walls."], "members": [{"member": "Sr", "note": "No value, as the reversed state relaxed to a structure nearer to the tetragonal phase."}, {"member": "Mg", "r²SCAN+rVV10": 32.7, "r²SCAN": 34.2, "PBEsol": 31.7, "LDA": 26.9, "HSE06": 33.3}, {"member": "Ca", "r²SCAN+rVV10": 47.2, "r²SCAN": 47.1, "PBEsol": 44.5, "LDA": 40.9, "HSE06": 46.3}, {"member": "Ba", "note": "No value, as the reversed state relaxed to a structure nearer to the tetragonal phase."}], "agreement": {"margin": 2.0, "all methods": {"on_each_member's_sign": {"agree": 2, "disagree": 0}, "on_each_pair's_order": {"agree": 1, "disagree": 0}}, "r²SCAN against r²SCAN+rVV10": {"on_each_member's_sign": {"agree": 2, "disagree": 0}, "on_each_pair's_order": {"agree": 1, "disagree": 0}, "mean_difference": 0.7, "mean_absolute_difference_as_percent_of_the_mean_size": 2.0, "mean_absolute_difference_in_changes_between_members_as_percent_of_their_mean_size": 11.0}, "PBEsol against r²SCAN+rVV10": {"on_each_member's_sign": {"agree": 2, "disagree": 0}, "on_each_pair's_order": {"agree": 1, "disagree": 0}, "mean_difference": -1.85, "mean_absolute_difference_as_percent_of_the_mean_size": 4.6, "mean_absolute_difference_in_changes_between_members_as_percent_of_their_mean_size": 11.7}, "LDA against r²SCAN+rVV10": {"on_each_member's_sign": {"agree": 2, "disagree": 0}, "on_each_pair's_order": {"agree": 1, "disagree": 0}, "mean_difference": -6.05, "mean_absolute_difference_as_percent_of_the_mean_size": 15.1, "mean_absolute_difference_in_changes_between_members_as_percent_of_their_mean_size": 3.4}, "HSE06 against r²SCAN+rVV10": {"on_each_member's_sign": {"agree": 2, "disagree": 0}, "on_each_pair's_order": {"agree": 1, "disagree": 0}, "mean_difference": -0.15, "mean_absolute_difference_as_percent_of_the_mean_size": 1.9, "mean_absolute_difference_in_changes_between_members_as_percent_of_their_mean_size": 10.3}}}, {"quantity": "the barrier to uniform reversal across the cation planes, in meV per formula unit", "methods_and_checks": ["DFT, from structures that the learned potential PET-MAD proposed. Each semilocal functional has its own relaxations, and any other method is a single point on those of r²SCAN+rVV10. A film is a bulk cell, strained from its own composition's stress-free polar phase. A barrier is its top over the starting state, so it leaves out the larger climb from any lower structure on the way. Barriers have no measured values. The nearest checks against measurements follow, for r²SCAN+rVV10. The steepest slope of a uniform reversal's energy against its polarisation, on the route where it's least, against the coercive fields along c of (111) HfO2 films with Ce, Y or Zr: 7.7 times as large on 5 values (mark 50%). This missed our marks. Films switch by nuclei and moving walls."], "members": [{"member": "Sr", "r²SCAN+rVV10": 132.8, "r²SCAN": 141.1, "PBEsol": 133.1, "LDA": 134.2, "HSE06": 153.6}, {"member": "Mg", "r²SCAN+rVV10": 162.2, "r²SCAN": 170.5, "PBEsol": 159.6, "LDA": 161.9, "HSE06": 183.2}, {"member": "Ca", "r²SCAN+rVV10": 144.4, "r²SCAN": 152.9, "PBEsol": 144.3, "LDA": 145.5, "HSE06": 167.7}, {"member": "Ba", "r²SCAN+rVV10": 125.7, "r²SCAN": 134.4, "PBEsol": 126.1, "LDA": 126.0, "HSE06": 147.1}], "agreement": {"margin": 2.0, "all methods": {"on_each_member's_sign": {"agree": 4, "disagree": 0}, "on_each_pair's_order": {"agree": 6, "disagree": 0}}, "r²SCAN against r²SCAN+rVV10": {"on_each_member's_sign": {"agree": 4, "disagree": 0}, "on_each_pair's_order": {"agree": 6, "disagree": 0}, "mean_difference": 8.45, "mean_absolute_difference_as_percent_of_the_mean_size": 6.0, "mean_absolute_difference_in_changes_between_members_as_percent_of_their_mean_size": 1.2}, "PBEsol against r²SCAN+rVV10": {"on_each_member's_sign": {"agree": 4, "disagree": 0}, "on_each_pair's_order": {"agree": 6, "disagree": 0}, "mean_difference": -0.5, "mean_absolute_difference_as_percent_of_the_mean_size": 0.6, "mean_absolute_difference_in_changes_between_members_as_percent_of_their_mean_size": 7.8}, "LDA against r²SCAN+rVV10": {"on_each_member's_sign": {"agree": 4, "disagree": 0}, "on_each_pair's_order": {"agree": 6, "disagree": 0}, "mean_difference": 0.625, "mean_absolute_difference_as_percent_of_the_mean_size": 0.5, "mean_absolute_difference_in_changes_between_members_as_percent_of_their_mean_size": 4.9}, "HSE06 against r²SCAN+rVV10": {"on_each_member's_sign": {"agree": 4, "disagree": 0}, "on_each_pair's_order": {"agree": 6, "disagree": 0}, "mean_difference": 21.6, "mean_absolute_difference_as_percent_of_the_mean_size": 15.3, "mean_absolute_difference_in_changes_between_members_as_percent_of_their_mean_size": 6.5}}}, {"quantity": "the barrier on the lowest free path found, in meV per formula unit", "methods_and_checks": ["DFT, from structures that the learned potential PET-MAD proposed. Each semilocal functional has its own relaxations, and any other method is a single point on those of r²SCAN+rVV10. A film is a bulk cell, strained from its own composition's stress-free polar phase. A barrier is its top over the starting state, so it leaves out the larger climb from any lower structure on the way. On a free path the rows of atoms needn't reverse in step, so its barrier depends on the cell's size. The main method is r²SCAN+rVV10. The other methods have only the saddle that is highest in the main one. Barriers have no measured values. The nearest checks against measurements follow, for r²SCAN+rVV10. The steepest slope of a uniform reversal's energy against its polarisation, on the route where it's least, against the coercive fields along c of (111) HfO2 films with Ce, Y or Zr: 7.7 times as large on 5 values (mark 50%). This missed our marks. Films switch by nuclei and moving walls."], "members": [{"member": "Sr", "note": "Not every route had a reversed state to search towards.", "r²SCAN+rVV10": 24.1, "r²SCAN": 29.4, "PBEsol": 26.4, "LDA": 24.5, "HSE06": 34.5}, {"member": "Mg", "r²SCAN+rVV10": 26.4, "r²SCAN": 26.6, "PBEsol": 24.3, "LDA": 20.7, "HSE06": 24.1}, {"member": "Ca", "r²SCAN+rVV10": 28.2, "r²SCAN": 33.1, "PBEsol": 29.7, "LDA": 28.2, "HSE06": 38.3}, {"member": "Ba", "note": "Not every route had a reversed state to search towards. Its own record lists a doubt. In PET-MAD the free path passes through a structure 24 meV per formula unit below both polar states. The barrier that is given counts from the start, and the climb out of that structure is larger.", "r²SCAN+rVV10": 23.4, "r²SCAN": 28.5, "PBEsol": 25.3, "LDA": 23.2, "HSE06": 32.8}], "agreement": {"margin": 2.0, "all methods": {"on_each_member's_sign": {"agree": 4, "disagree": 0}, "on_each_pair's_order": {"agree": 2, "disagree": 2, "too_close_to_tell": 2}}, "r²SCAN against r²SCAN+rVV10": {"on_each_member's_sign": {"agree": 4, "disagree": 0}, "on_each_pair's_order": {"agree": 2, "disagree": 1, "too_close_to_tell": 3}, "mean_difference": 3.88, "mean_absolute_difference_as_percent_of_the_mean_size": 15.2, "mean_absolute_difference_in_changes_between_members_as_percent_of_their_mean_size": 92.8}, "PBEsol against r²SCAN+rVV10": {"on_each_member's_sign": {"agree": 4, "disagree": 0}, "on_each_pair's_order": {"agree": 2, "disagree": 1, "too_close_to_tell": 3}, "mean_difference": 0.9, "mean_absolute_difference_as_percent_of_the_mean_size": 7.6, "mean_absolute_difference_in_changes_between_members_as_percent_of_their_mean_size": 81.4}, "LDA against r²SCAN+rVV10": {"on_each_member's_sign": {"agree": 4, "disagree": 0}, "on_each_pair's_order": {"agree": 2, "disagree": 2, "too_close_to_tell": 2}, "mean_difference": -1.38, "mean_absolute_difference_as_percent_of_the_mean_size": 6.2, "mean_absolute_difference_in_changes_between_members_as_percent_of_their_mean_size": 110.8}, "HSE06 against r²SCAN+rVV10": {"on_each_member's_sign": {"agree": 4, "disagree": 0}, "on_each_pair's_order": {"agree": 2, "disagree": 2, "too_close_to_tell": 2}, "mean_difference": 6.9, "mean_absolute_difference_as_percent_of_the_mean_size": 31.5, "mean_absolute_difference_in_changes_between_members_as_percent_of_their_mean_size": 232.3}}}, {"quantity": "the polarisation that reverses by the tetragonal structure, in μC/cm²", "methods_and_checks": ["DFT, from structures that the learned potential PET-MAD proposed. Each semilocal functional has its own relaxations, and any other method is a single point on those of r²SCAN+rVV10. A film is a bulk cell, strained from its own composition's stress-free polar phase. The nearest checks against measurements follow, for r²SCAN+rVV10. The polarisation by the tetragonal route, against spontaneous ones inferred from Y-doped HfO2 films: 12% off on 3 values (mark 20%). This met our marks. That polarisation, against √3 times the remanent one of (111) HfO2 films with Ce, Y or Zr: 2.1 times as large on 5 values (mark 20%); the changes are 46% off; 2 of 2 go the right way. This missed our marks. A remanent value counts only the part of a film that is polar and switches."], "members": [{"member": "Sr", "note": "No value, as the reversed state relaxed to a structure nearer to the tetragonal phase."}, {"member": "Mg", "r²SCAN+rVV10": 45.5, "r²SCAN": 44.4, "PBEsol": 46.3, "LDA": 47.6}, {"member": "Ca", "r²SCAN+rVV10": 43.6, "r²SCAN": 42.4, "PBEsol": 44.6, "LDA": 45.6}, {"member": "Ba", "note": "No value, as the reversed state relaxed to a structure nearer to the tetragonal phase."}], "agreement": {"margin": 0.3, "all methods": {"on_each_member's_sign": {"agree": 2, "disagree": 0}, "on_each_pair's_order": {"agree": 1, "disagree": 0}}, "r²SCAN against r²SCAN+rVV10": {"on_each_member's_sign": {"agree": 2, "disagree": 0}, "on_each_pair's_order": {"agree": 1, "disagree": 0}, "mean_difference": -1.15, "mean_absolute_difference_as_percent_of_the_mean_size": 2.6, "mean_absolute_difference_in_changes_between_members_as_percent_of_their_mean_size": 5.3}, "PBEsol against r²SCAN+rVV10": {"on_each_member's_sign": {"agree": 2, "disagree": 0}, "on_each_pair's_order": {"agree": 1, "disagree": 0}, "mean_difference": 0.9, "mean_absolute_difference_as_percent_of_the_mean_size": 2.0, "mean_absolute_difference_in_changes_between_members_as_percent_of_their_mean_size": 10.5}, "LDA against r²SCAN+rVV10": {"on_each_member's_sign": {"agree": 2, "disagree": 0}, "on_each_pair's_order": {"agree": 1, "disagree": 0}, "mean_difference": 2.05, "mean_absolute_difference_as_percent_of_the_mean_size": 4.6, "mean_absolute_difference_in_changes_between_members_as_percent_of_their_mean_size": 5.3}}}, {"quantity": "the polarisation that reverses across the cation planes, in μC/cm²", "methods_and_checks": ["DFT, from structures that the learned potential PET-MAD proposed. Each semilocal functional has its own relaxations, and any other method is a single point on those of r²SCAN+rVV10. A film is a bulk cell, strained from its own composition's stress-free polar phase. The nearest checks against measurements follow, for r²SCAN+rVV10. The polarisation by the tetragonal route, against spontaneous ones inferred from Y-doped HfO2 films: 12% off on 3 values (mark 20%). This met our marks. That polarisation, against √3 times the remanent one of (111) HfO2 films with Ce, Y or Zr: 2.1 times as large on 5 values (mark 20%); the changes are 46% off; 2 of 2 go the right way. This missed our marks. A remanent value counts only the part of a film that is polar and switches."], "members": [{"member": "Sr", "r²SCAN+rVV10": 62.2, "r²SCAN": 63.6, "PBEsol": 62.6, "LDA": 62.5}, {"member": "Mg", "r²SCAN+rVV10": 69.4, "r²SCAN": 70.0, "PBEsol": 68.9, "LDA": 69.4}, {"member": "Ca", "r²SCAN+rVV10": 64.2, "r²SCAN": 65.0, "PBEsol": 63.9, "LDA": 64.3}, {"member": "Ba", "r²SCAN+rVV10": 60.0, "r²SCAN": 61.8, "PBEsol": 60.6, "LDA": 60.0}], "agreement": {"margin": 0.3, "all methods": {"on_each_member's_sign": {"agree": 4, "disagree": 0}, "on_each_pair's_order": {"agree": 6, "disagree": 0}}, "r²SCAN against r²SCAN+rVV10": {"on_each_member's_sign": {"agree": 4, "disagree": 0}, "on_each_pair's_order": {"agree": 6, "disagree": 0}, "mean_difference": 1.15, "mean_absolute_difference_as_percent_of_the_mean_size": 1.8, "mean_absolute_difference_in_changes_between_members_as_percent_of_their_mean_size": 13.9}, "PBEsol against r²SCAN+rVV10": {"on_each_member's_sign": {"agree": 4, "disagree": 0}, "on_each_pair's_order": {"agree": 6, "disagree": 0}, "mean_difference": 0.05, "mean_absolute_difference_as_percent_of_the_mean_size": 0.7, "mean_absolute_difference_in_changes_between_members_as_percent_of_their_mean_size": 13.2}, "LDA against r²SCAN+rVV10": {"on_each_member's_sign": {"agree": 4, "disagree": 0}, "on_each_pair's_order": {"agree": 6, "disagree": 0}, "mean_difference": 0.1, "mean_absolute_difference_as_percent_of_the_mean_size": 0.2}}}]}